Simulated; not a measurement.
{"formula": "KDy(CO3)2", "space_group": "C2/c", "property": "band gap", "method": {"name": "HSE06, without phonons or spin–orbit coupling", "program": "our DFT code"}, "notes": ["Real 4f levels can lie within the gap, and absorb light below it.", "Coordinates of k are in the reciprocal axes of the conventional cell.", "The remaining notes are on the crystal's structure and ground state.", "Dy is calculated as trivalent, with its 4f electrons held in the core, so their moment and levels are left out. Its PAW file is pslibrary's, regenerated with an added f projector that was set by agreement with VASP."], "values": {"band_gap_eV": 6.24, "gap_type": "direct", "valence_top_at": "zone-boundary point k = (0, 1, 0)", "conduction_bottom_at": "zone-boundary point k = (0, 1, 0)", "least_direct_gap_eV": 6.24}, "structure": {"cell": {"a": 8.379, "b": 9.544, "c": 6.902, "beta": 110.15}, "sites": [["K", "4e", 0, 0.1229, 0.25], ["Dy", "4e", 0, 0.5936, 0.25], ["C", "8f", 0.231, 0.3754, 0.2549], ["O", "8f", 0.0846, 0.3828, 0.1048], ["O", "8f", 0.1739, 0.2306, 0.7239], ["O", "8f", 0.232, 0.0215, 0.6185]], "relaxed_in": "r²SCAN", "starting_structure": "a calculated one from the Materials Project"}, "ground_state": {"method": "r²SCAN", "program": "our DFT code", "energy_above_hull_meV_per_atom": 0, "band_gap_eV": 4.96, "magnetic_order_without_4f_moments": "none"}, "notes_on_the_results": {"on_the_method": {"known_error": "In our tests on 19 crystals other than halides to which it gave over 6 eV, HSE06 missed the measured gap, mostly an edge of absorption, by 0.65 eV on average, and was usually too narrow."}}, "run_times": {"this_property": ["Our DFT code, HSE06 single point with band energies (20 atoms, 3×3×3 k-mesh, bands at 5 k-points): 78 s on 16 vCPUs (AMD EPYC)."]}}